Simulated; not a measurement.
{"formula": "KFe(SO5)(SO4)", "space_group": "P2_1/m", "property": "magnetic ground state among collinear orders", "method": {"name": "r²SCAN+U (U = 2.5 eV on Fe)", "program": "dft", "known_error": "On oxides and halides with a U in our tests, it told rightly whether a magnet has a net moment or is an antiferromagnet in 158 of 184, missed measured ordered moments by 0.3 μB on average, and gave an order to 10 of 11 that really have none. Its competing phases and elements may have used any of our builds. Put on one zero, their energies agreed within 0.13 meV per atom in nine of ten, but about one magnetic run in fifty ended in another state."}, "notes": ["The moments are spins alone, and a site's is that within a sphere whose radius is about 0.4 of its atom's shortest bond.", "A label such as O3 counts that element's sites, in the structure's order.", "In our tests on oxides, the gap in r²SCAN with a U missed measured ones by 0.5 eV on average, and was about as often too wide as too narrow."], "caution": "Some of these results are doubtful; see the notes after them.", "structure": {"cell": {"a": 8.109, "b": 5.194, "c": 8.725, "beta": 91.18}, "sites": [["K", "2e", 0.0307, 0.25, 0.227], ["Fe", "2e", 0.5041, 0.25, 0.2428], ["S", "2e", 0.2357, 0.25, 0.6503], ["S", "2e", 0.6929, 0.25, 0.9021], ["O", "2e", 0.0583, 0.25, 0.641], ["O", "2e", 0.2793, 0.25, 0.4721], ["O", "2e", 0.4549, 0.25, 0.4552], ["O", "2e", 0.5672, 0.25, 0.0213], ["O", "2e", 0.8608, 0.25, 0.9625], ["O", "4f", 0.3043, 0.0168, 0.7198], ["O", "4f", 0.3323, 0.5183, 0.1969]], "relaxed_in": "r²SCAN+U (U = 2.5 eV on Fe)", "starting_structure": "a calculated one from the Alexandria database"}, "values": {"magnetic_order": "antiferromagnetic", "kind_of_order_is_decided_in_this_method": true, "net_moment_μB_per_formula_unit": 0.0, "site_moments_μB": {"Fe": [3.91, -3.91], "O3": [0.2, -0.2], "O4": [0.05, -0.05], "O6": [0.03, -0.03], "O7": [0.06, -0.06]}, "list_of_orders": [{"order": "the ground state's order (spins opposed in half of the Fe–Fe pairs at 4.97 Å, 3/4 at 5.19 Å and none at 8.11 Å)", "energy_meV_per_magnetic_atom": -5.4}, {"order": "spins opposed in half of the Fe–Fe pairs at 4.97 Å, 3/4 at 5.19 Å and all at 8.11 Å", "energy_meV_per_magnetic_atom": -5.4}, {"order": "spins opposed in all of the Fe–Fe pairs at 4.97 Å, none at 5.19 Å and none at 8.11 Å", "energy_meV_per_magnetic_atom": -2.5}, {"order": "spins opposed in all of the Fe–Fe pairs at 4.97 Å, none at 5.19 Å and all at 8.11 Å", "energy_meV_per_magnetic_atom": -2.5}, {"order": "parallel spins", "energy_meV_per_magnetic_atom": 0}]}, "ground_state": {"method": "r²SCAN+U", "program": "dft", "energy_above_hull_meV_per_atom": 124}, "notes_on_the_results": {"notes": ["By their coarse meshes of k-points, the list's energies can be several meV off.", "Spins are opposed in half of the Fe–Fe pairs at 4.97 Å and in 3/4 at 5.19 Å. The spins form (010) layers 2.6 Å apart, two up and two down.", "This is the lowest state found from 11 collinear starts. The list's distances and energies, per Fe, are from rougher runs with fewer k-points, on the structure relaxed from parallel spins. With the full k-points, and relaxed only where that promised a gain, this state lies 5.4 meV per Fe below parallel spins. Relaxing this order promised next to no gain, so its structure is the one to which the parallel start relaxed. The list leaves out further states, from −1.0 up."]}}